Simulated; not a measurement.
{"formula": "NiPdF6", "space_group": "Fm-3m", "property": "band gap and magnetic moments under pressure", "method": {"name": "r²SCAN+U (U = 2.4 eV on Ni), from cells of slightly less and more volume with the shape and atoms relaxed, at 0 K", "program": "dft", "known_error": "In our tests of r²SCAN on nine mostly stiff crystals without moments, the gap's dE/d ln V was on average 1.0 eV from the measured one and its dE/dP 7 meV per GPa, though a soft crystal's error per GPa can be many times that, and those tests say nothing of a magnet's slopes."}, "notes": ["The remaining notes are on the crystal's structure and ground state.", "In our tests on five chlorides and bromides, the gap in r²SCAN with a U was up to 1.5 eV too narrow. We have tested no fluoride, whose gap may be several eV too narrow.", "r²SCAN+U can choose the wrong magnetic order, or give one to a crystal that really has none."], "caution": "Some of these results are doubtful; see the notes after them.", "structure": {"cell": {"a": 7.767}, "sites": [["Ni", "4a", 0, 0, 0], ["Pd", "4b", 0.5, 0.5, 0.5], ["F", "24e", 0.2537, 0, 0]], "relaxed_in": "r²SCAN+U (U = 2.4 eV on Ni)", "starting_structure": "a calculated one from the Alexandria database"}, "values": {"gap_slope_with_pressure_meV_per_GPa": 8.2, "gap_slope_with_log_volume_eV": -0.77, "least_direct_gap_slope_with_log_volume_eV": null, "log_moment_slope_with_log_volume": 0.15, "hydrostatic_bulk_modulus_GPa": 93.8}, "ground_state": {"method": "r²SCAN+U", "program": "dft", "energy_above_hull_meV_per_atom": 91, "band_gap_eV": 1.66, "magnetic_order": "antiferromagnetic"}, "notes_on_the_results": {"notes": ["With 2% less and more volume (steps of 0.02 in ln V), and the shape and atoms relaxed, in the same magnetic order, the pressure changes by +1.97 and −1.78 GPa, which is a bulk modulus of 93.8 GPa.", "The r²SCAN+U gap changes by +12 meV when squeezed and by −18 meV when stretched, so dE/d ln V is −0.77 eV and dE/dP is 8.2 meV per GPa.", "The least direct gap changes by +12 meV when squeezed and by −29 meV when stretched. Those make no single slope. The squeezed side alone gives a dE/d ln V of −0.62 eV and the stretched side −1.45, and neither counts as a result.", "The integral of the spin density's size, which is 0.25 μB per atom, changes by −0.33% when squeezed and by +0.28% when stretched, so d ln m/d ln V is 0.15.", "A small strain leads to a lower energy, so the structure may be unstable, and these results are for it with its symmetry kept.", "A slope of under 1 eV in the volume is within the method's error, so even its sign is unsure.", "The remaining notes are on the crystal's structure and ground state.", "The crystal lies 91 meV per atom above another structure of this formula, one built by analogy with a form of NiPtF₆, in space group R-3."]}, "run_times": {"this_property": ["r²SCAN+U relaxation in a fixed cell, 5 runs (16 atoms, 196 k-points, spin-polarised): from 14 s (1 step) to 42 s (3 steps) on 16 vCPUs, summing to 2.1 min.", "r²SCAN+U single point with band energies, 3 runs (16 atoms, 196 k-points, bands at 27 k-points, spin-polarised): 13 to 21 s each on 16 vCPUs (Intel Xeon), summing to 53 s.", "Together these used 48 vCPU-minutes."]}}